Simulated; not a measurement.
{"material": "amorphous Al₃O₃N", "defect": "Au in place of Al", "method": "These results are calculated by density functional theory, in the hybrid HSE06 unless a key names another functional. The film is modelled by 6 periodic cells, with no surface, which were chosen from 12 for a low energy and a wide gap. First the learned potential PET-MAD-S 1.6 quenched them from the melt at about 60 K/ps, with springs to keep hot anions from pairing. r²SCAN then aged each by keeping whichever of over 100 local disturbances lowered it, and r²SCAN+rVV10 relaxed it to zero stress. Plain r²SCAN then relaxed its atoms once more. Each site is a random Al atom of a cell. The film only relaxes about the defect, and isn't melted or annealed with it, so an impurity that was there during growth may be bonded otherwise. Our plane-wave PAW DFT code relaxed each charge at fixed volume and spin, first in r²SCAN (500 eV) from distorted starts and from the neighbouring charges' structures, and then in HSE06 (450 eV) from the best of those, at the k-point (¼, ¼, ¼), with Γ too for the band edges. Spin–orbit coupling and zero-point motion are left out. Charged cells have Kumagai and Oba's correction, and vertical levels that of Gake et al., both in our own code, with the film's dielectric constants from perturbation theory in r²SCAN, at Γ in one to three of its cells.", "known_error": "In our tests, mostly on vacancies, H and main-group guests in oxides and nitrides, a site's thermodynamic level in HSE06 moved by 0.05 eV in VASP at the same structures (root mean square), by 0.2 in a cell four times as large, and by 0.2 with 60% more starts, which moved a mean of six sites by 0.1. Most hardly moved, and a few by 1 eV or more. Those starts moved HSE06's vertical levels by 0.4 eV, and formation energies in both HSE06 and r²SCAN by 0.2, apart from two sites in Si₃N₄. Where we compared them, HSE06's gaps of such cells lay from about 1.5 eV under measured ones (SiO₂ and AlN) to about 1 over (Nb₂O₅), so whether a level near an edge is in a real film's gap isn't settled.", "check_against_measurements": "We found no measured level of an identified defect in an amorphous nitride. In HSE06, eleven vertical levels in amorphous oxides were 0.9 eV from measured absorption, photoemission and detrapping energies (root mean square), which misses our bar of 0.6, though an absorption also has the attraction that these leave out. The error in a change was 1.2 eV, against 2.1 for predicting none. HSE06's thermodynamic levels in two silicate glasses failed against redox potentials in melts: under 80% of pairs were in order, and changes were worse than predicting none. A melt compensates each charge and these cells don't, and the errors follow the defect's charge, by about 1 eV for each unit.", "definitions": "A level is the Fermi level at which two relaxed charges are equal in energy, whatever barrier lies between them. A vertical level keeps the atoms of its first charge, and has no attraction between electron and hole. Each method's edges are its own highest filled and lowest empty levels of the same cell with nothing added. They can be tail states, and they and the film's own traps can lie on the miscoordinated atoms that a fast quench leaves. U is the level at which a charge gains an electron less that at which it loses one. It is given only at sites where every carrier is on or beside the defect, and the spin on the Au changes in both steps with no bond between anions made or broken, so its mean needn't be the difference of the mean levels. A carrier counts as spread if under about half of it lies in a sphere of 15 atoms' volume. So small a cell can't hold a shallow, hydrogen-like state. A state with no unpaired electron is spin-restricted. Each method has its own state of each charge, which is the lowest that it found, except that one with a spread carrier has to be 0.7 eV lower to count, and one with a carrier trapped elsewhere 0.5 eV. Charges that weren't tried can be lower, as the film itself can trap further carriers. A bond is any contact within 0.45 Å of the covalent radii's sum that no third atom bridges at over 80°. Formation energies have the Fermi level at the method's own valence edge, and exchange atoms with fcc Au and fcc Al. They leave out what the glass itself gained, where undoing the defect shows a gain. If the Au held all the change, its formal valence would be the charge plus 3.", "charges_tried": ["+1", "0", "−1", "−2"], "sites": 6, "levels": [{"charges": "+1/0", "above_valence_edge_in_hse06_ev": {"mean": 1.07, "standard_deviation": 0.37, "sites": 6}, "below_conduction_edge_in_hse06_ev": {"mean": 3.5, "standard_deviation": 0.24, "sites": 6}, "above_valence_edge_by_site_in_hse06_ev": [1.2, 1.2, 1.45, 0.7, 1.36, 0.52], "above_valence_edge_where_all_carriers_are_on_or_beside_the_defect_in_hse06_ev": {"mean": 1.17, "standard_deviation": 0.41, "sites": 3}, "above_valence_edge_in_r2scan_ev": {"mean": 0.5, "standard_deviation": 0.36, "sites": 6}, "notes_on_hse06": ["At 3 of the 6 sites a carrier lies mainly on the film's atoms beyond the defect's first neighbours at charge +1, in a trap that the film has anyway or that the defect made.", "At 2 of the 6 sites the spin changes on the atoms beside the Au, and hardly on the Au itself."]}, {"charges": "0/−1", "above_valence_edge_in_hse06_ev": {"mean": 2.51, "standard_deviation": 0.47, "sites": 6}, "below_conduction_edge_in_hse06_ev": {"mean": 2.06, "standard_deviation": 0.34, "sites": 6}, "above_valence_edge_by_site_in_hse06_ev": [2.95, 3.16, 2.41, 2.25, 2.4, 1.87], "above_valence_edge_in_r2scan_ev": {"mean": 1.88, "standard_deviation": 0.45, "sites": 6}}, {"charges": "−1/−2", "above_valence_edge_in_hse06_ev": {"mean": 2.63, "standard_deviation": 0.4, "sites": 6}, "below_conduction_edge_in_hse06_ev": {"mean": 1.94, "standard_deviation": 0.37, "sites": 6}, "above_valence_edge_by_site_in_hse06_ev": [3.23, 2.85, 2.54, 2.73, 2.14, 2.27], "above_valence_edge_in_r2scan_ev": {"mean": 2.0, "standard_deviation": 0.36, "sites": 6}}, {"charges": "0/−2", "above_valence_edge_in_hse06_ev": {"mean": 2.57, "standard_deviation": 0.4, "sites": 6}, "below_conduction_edge_in_hse06_ev": {"mean": 2.0, "standard_deviation": 0.32, "sites": 6}, "above_valence_edge_by_site_in_hse06_ev": [3.09, 3.01, 2.48, 2.49, 2.27, 2.07], "above_valence_edge_in_r2scan_ev": {"mean": 1.94, "standard_deviation": 0.37, "sites": 6}}], "vertical_levels": [{"from_charge": "+1", "to_charge": "0", "above_valence_edge_in_hse06_ev": {"mean": 2.62, "standard_deviation": 0.25, "sites": 3}, "below_conduction_edge_in_hse06_ev": {"mean": 2.05, "standard_deviation": 0.1, "sites": 3}, "above_valence_edge_by_site_in_hse06_ev": [null, null, 2.87, 2.64, 2.36, null], "notes_on_hse06": ["At 3 of the 6 sites there is no value, as a carrier lay away from the defect, the orbital nearest the gap wasn't the defect's, the changed state wasn't found on it, or a calculation failed. The mean leaves such sites out."]}, {"from_charge": "0", "to_charge": "−1", "above_valence_edge_in_hse06_ev": {"mean": 4.03, "standard_deviation": 0.58, "sites": 6}, "below_conduction_edge_in_hse06_ev": {"mean": 0.54, "standard_deviation": 0.49, "sites": 6}, "above_valence_edge_by_site_in_hse06_ev": [4.27, 4.87, 3.52, 4.27, 4.01, 3.25], "notes_on_hse06": ["At 1 of the 6 sites it lies within the conduction band."]}, {"from_charge": "−1", "to_charge": "0", "above_valence_edge_in_hse06_ev": {"mean": 1.1, "standard_deviation": 0.42, "sites": 6}, "below_conduction_edge_in_hse06_ev": {"mean": 3.47, "standard_deviation": 0.32, "sites": 6}, "above_valence_edge_by_site_in_hse06_ev": [1.73, 1.22, 1.35, 0.97, 0.65, 0.67]}, {"from_charge": "−1", "to_charge": "−2", "above_valence_edge_in_hse06_ev": {"mean": 4.31, "standard_deviation": 0.65, "sites": 6}, "below_conduction_edge_in_hse06_ev": {"mean": 0.26, "standard_deviation": 0.46, "sites": 6}, "above_valence_edge_by_site_in_hse06_ev": [4.97, 4.89, 4.71, 4.18, 3.53, 3.54], "notes_on_hse06": ["At 2 of the 6 sites it lies within the conduction band."]}, {"from_charge": "−2", "to_charge": "−1", "above_valence_edge_in_hse06_ev": {"mean": 1.16, "standard_deviation": 0.35, "sites": 5}, "below_conduction_edge_in_hse06_ev": {"mean": 3.37, "standard_deviation": 0.48, "sites": 5}, "above_valence_edge_by_site_in_hse06_ev": [1.77, null, 0.86, 1.1, 1.03, 1.05], "notes_on_hse06": ["At 1 of the 6 sites there is no value, as a carrier lay away from the defect, the orbital nearest the gap wasn't the defect's, the changed state wasn't found on it, or a calculation failed. The mean leaves such sites out."]}], "u_by_charge_in_hse06_ev": {"0": {"mean": 1.04, "sites": 1}, "−1": {"mean": 0.12, "standard_deviation": 0.33, "sites": 6}}, "states_in_hse06": [{"charge": "+1", "sites_by_where_its_carriers_lie": {"some trapped elsewhere in the film": 3, "on or beside the defect": 3}, "sites_where_it_is_the_lowest_of_the_charges_tried_somewhere_in_the_gap": 6, "sites_by_unpaired_electrons": {"1": 6}, "sites_by_element_with_most_spin": {"N": 6}, "the_guests_spin_and_bonds_are_of": "the 3 of these sites with no carrier elsewhere", "spin_on_the_added_Au_where_the_state_has_unpaired_electrons": {"mean": 0.1, "standard_deviation": 0.09, "sites": 3}, "bonds_of_the_added_Au": {"O": {"mean_number": 3.0, "mean_length_angstrom": 2.19}, "N": {"mean_number": 2.0, "mean_length_angstrom": 2.08}}, "formation_energy_in_r2scan_ev": {"mean": 6.95, "standard_deviation": 0.85, "sites": 6}}, {"charge": "0", "sites_by_where_its_carriers_lie": {"on or beside the defect": 6}, "sites_where_it_is_the_lowest_of_the_charges_tried_somewhere_in_the_gap": 6, "sites_by_unpaired_electrons": {"0": 6}, "bonds_of_the_added_Au": {"O": {"mean_number": 2.3, "mean_length_angstrom": 2.06}, "N": {"mean_number": 1.7, "mean_length_angstrom": 2.04}}, "formation_energy_in_r2scan_ev": {"mean": 7.45, "standard_deviation": 0.67, "sites": 6}}, {"charge": "−1", "sites_by_where_its_carriers_lie": {"on or beside the defect": 6}, "sites_where_it_is_the_lowest_of_the_charges_tried_somewhere_in_the_gap": 4, "sites_by_unpaired_electrons": {"1": 6}, "sites_by_element_with_most_spin": {"Au": 4, "N": 2}, "spin_on_the_added_Au_where_the_state_has_unpaired_electrons": {"mean": 0.43, "standard_deviation": 0.07, "sites": 6}, "bonds_of_the_added_Au": {"O": {"mean_number": 2.0, "mean_length_angstrom": 2.19}, "N": {"mean_number": 1.8, "mean_length_angstrom": 2.15}}, "formation_energy_in_r2scan_ev": {"mean": 9.33, "standard_deviation": 0.71, "sites": 6}}, {"charge": "−2", "sites_by_where_its_carriers_lie": {"on or beside the defect": 6}, "sites_where_it_is_the_lowest_of_the_charges_tried_somewhere_in_the_gap": 6, "sites_by_unpaired_electrons": {"0": 6}, "bonds_of_the_added_Au": {"N": {"mean_number": 1.7, "mean_length_angstrom": 2.11}, "O": {"mean_number": 0.8, "mean_length_angstrom": 2.21}, "Al": {"mean_number": 0.5, "mean_length_angstrom": 2.65}}, "formation_energy_in_r2scan_ev": {"mean": 11.32, "standard_deviation": 0.87, "sites": 6}}], "film": {"cells": 6, "atoms_in_a_cell": {"Al": 48, "N": 16, "O": 48}, "atoms_of_all_its_cells_by_number_of_bonds_in_r2scan": {"Al": {"4": 186, "5": 93, "6": 9}, "N": {"3": 4, "4": 92}, "O": {"2": 8, "3": 255, "4": 25}}, "density_in_r2scan_rvv10_g_per_cm3": 3.16, "static_dielectric_constant_in_r2scan": 9.03, "electronic_dielectric_constant_in_r2scan": 3.19, "gap_in_hse06_ev": 4.57, "gap_in_r2scan_ev": 3.68, "cells_found_to_trap_one_hole_stably_with_nothing_added_in_hse06": "6 of 6", "level_of_that_hole_above_valence_edge_in_hse06_ev": {"mean": 0.97, "standard_deviation": 0.38, "sites": 6}, "cells_found_to_trap_one_electron_stably_with_nothing_added_in_hse06": "0 of 6"}, "run_times": ["a batch of r²SCAN relaxations in our DFT code, 135 runs (112 atoms): 11 to 609 s each on 16 vCPUs (AMD EPYC).", "a batch of r²SCAN single points in our DFT code, 6 runs (112 atoms): 9 to 14 s each on 16 vCPUs (AMD EPYC).", "a batch of HSE06 relaxations in our DFT code, 37 runs (112 atoms): 45 to 1,879 s each on 16 vCPUs (AMD EPYC).", "a batch of HSE06 single points in our DFT code, 12 runs (112 atoms): 21 to 520 s each on 16 vCPUs (AMD EPYC)."]}